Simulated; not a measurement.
{"material": "amorphous Mg₀.₈Si₀.₂O₀.₈₇N₀.₂₂ on GaN", "family": "amorphous insulators on GaN and silicon carbide", "design": {"channel": "GaN", "host": "Mg", "guest": "Si", "share": 0.2, "nitrogen": 0.2}, "what": "one periodic stack of amorphous Mg₀.₈Si₀.₂O₀.₈₇N₀.₂₂ and GaN(0001), with two interfaces", "formula": "Ga120Mg53H18N136O64Si13", "method": "Quenched from the melt with the learned potential PET-MAD, and partly relaxed in r²SCAN with the channel's inner planes held. The barriers use this stack's line-up, HSE06 edges for the channel, and dielectric-dependent PBE0 edges for the vibrating glass. The channel is two mirrored halves, whose backs are capped with hydrogen and face each other across a gap.", "check_against_measurements": {"summary": "Barriers for holes were compared with 18 photoemission values from three groups, mostly of simple oxides on GaN. A change of insulator within one group's values was 0.63 eV off, against 1.03 eV for predicting no change, but among the metal oxides alone it was hardly better than predicting no change. Barriers for electrons failed the same check (1.6 eV off, no better than no change), and oxynitrides, the interface's own dipole and the other properties are unchecked.", "properties": {"barrier for holes": {"bar": "missed, with an error in a change of 0.63 eV, where 0.5 was allowed and predicting no change gives 1.03", "least_change_taken_as_resolved": "0.65 eV"}}, "failed": {"barrier for electrons": "an error in a change of 1.63 eV, against a bar of 0.50 and 1.60 for predicting no change"}}, "known_limit": "Against 12 measured cases on GaN and SiC, ten of this method's conduction edges were within about 0.8 eV, as often high as low. MgO's was about 3 eV too low, and that of an oxide of Al and Ti 1.5 eV too high. So a change in the barrier for electrons between insulators was no better than predicting none.", "caveats": ["By our own rule, a cell is partly crystallised if its cations' strongest Bragg peak is over half a perfect crystal's. Glassy ones have 0.15 to 0.4 of it, and some lie between.", "The hybrid's gaps of these glasses can miss those of real films by about 2 eV either way. Silica's is 9.9 eV against a measured 8.9 (Afanas'ev and Stesmans, 2000), and MgO's barriers on GaN are 2.3 eV for holes and 0.1 for electrons, against a measured 1.2 and 2.8 (Supardan and colleagues, 2019)."], "why_null": "On GaN, this method put the conduction edge about 3 eV too low for MgO, and 1.5 eV too high for an oxide of Al and Ti, so it gives no barrier for electrons for insulators like those.", "against_photoemission": "This very pair wasn't compared. In the check's MgO on GaN, the insulator's conduction edge over the channel's valence edge is 2.91 eV below one group's measured value, and the barrier for holes is 1.12 eV above one group's measured value. Nitrogen moves the valence edge, and this design may miss by another amount.", "quench_ps": 13.8, "partly_crystallised": false, "strongest_bragg_peak_of_the_cations": 0.295, "barriers_ev": {"electrons": null, "holes": 0.491}, "r2scan_gap_at_one_k_point_ev": 1.718, "largest_force_left_ev_angstrom": 0.033, "structure_from_learned_potential": {"lattice_angstrom": [[9.567, 5.524, 0.0], [-9.567, 5.524, 0.0], [0.0, 0.0, 47.098]], "sites_fractional": [["Ga", 0.9987, 0.4972, 0.5972], ["Ga", 0.1679, 0.8314, 0.5935], ["Ga", 0.0101, 0.0003, 0.599], ["Ga", 0.1654, 0.332, 0.5956], ["Ga", 0.3372, 0.6741, 0.5945], ["Ga", 0.3368, 0.1677, 0.5927], ["Ga", 0.5002, 0.503, 0.5956], ["Ga", 0.668, 0.8304, 0.5977], ["Ga", 0.5055, 0.0047, 0.5992], ["Ga", 0.6698, 0.3336, 0.5928], ["Ga", 0.8336, 0.664, 0.5965], ["Ga", 0.8352, 0.1632, 0.5927], ["N", 0.1643, 0.6636, 0.5821], ["N", 0.3381, 0.9994, 0.5822], ["N", 0.1682, 0.167, 0.5822], ["N", 0.3322, 0.5013, 0.5824], ["N", 0.5048, 0.8402, 0.5823], ["N", 0.5024, 0.3358, 0.5818], ["N", 0.6681, 0.6641, 0.5818], ["N", 0.8416, 0.9978, 0.5833], ["N", 0.6677, 0.1649, 0.5812], ["N", 0.8365, 0.5001, 0.5817], ["N", 0.0005, 0.833, 0.5826], ["N", 0.0011, 0.3337, 0.5818], ["Ga", 0.166, 0.6656, 0.5405], ["Ga", 0.3351, 0.9995, 0.5405], ["Ga", 0.1654, 0.166, 0.5406], ["Ga", 0.3333, 0.5002, 0.5407], ["Ga", 0.5015, 0.8353, 0.5411], ["Ga", 0.5005, 0.3345, 0.5401], ["Ga", 0.667, 0.6667, 0.5408], ["Ga", 0.8345, 0.9984, 0.5413], ["Ga", 0.6657, 0.1651, 0.5401], ["Ga", 0.8346, 0.5009, 0.5404], ["Ga", 0.9993, 0.8336, 0.5409], ["Ga", 0.0004, 0.3342, 0.5404], ["N", 0.0, 0.5, 0.527], ["N", 0.1667, 0.8333, 0.527], ["N", 0.0, 0.0, 0.527], ["N", 0.1667, 0.3333, 0.527], ["N", 0.3333, 0.6667, 0.527], ["N", 0.3333, 0.1667, 0.527], ["N", 0.5, 0.5, 0.527], ["N", 0.6667, 0.8333, 0.527], ["N", 0.5, 0.0, 0.527], ["N", 0.6667, 0.3333, 0.527], ["N", 0.8333, 0.6667, 0.527], ["N", 0.8333, 0.1667, 0.527], ["Ga", 0.0, 0.5, 0.4854], ["Ga", 0.1667, 0.8333, 0.4854], ["Ga", 0.0, 0.0, 0.4854], ["Ga", 0.1667, 0.3333, 0.4854], ["Ga", 0.3333, 0.6667, 0.4854], ["Ga", 0.3333, 0.1667, 0.4854], ["Ga", 0.5, 0.5, 0.4854], ["Ga", 0.6667, 0.8333, 0.4854], ["Ga", 0.5, 0.0, 0.4854], ["Ga", 0.6667, 0.3333, 0.4854], ["Ga", 0.8333, 0.6667, 0.4854], ["Ga", 0.8333, 0.1667, 0.4854], ["N", 0.1667, 0.6667, 0.4718], ["N", 0.3333, 1.0, 0.4718], ["N", 0.1667, 0.1667, 0.4718], ["N", 0.3333, 0.5, 0.4718], ["N", 0.5, 0.8333, 0.4718], ["N", 0.5, 0.3333, 0.4718], ["N", 0.6667, 0.6667, 0.4718], ["N", 0.8333, 1.0, 0.4718], ["N", 0.6667, 0.1667, 0.4718], ["N", 0.8333, 0.5, 0.4718], ["N", 0.0, 0.8333, 0.4718], ["N", 1.0, 0.3333, 0.4718], ["Ga", 0.1667, 0.6667, 0.4303], ["Ga", 0.3333, 1.0, 0.4303], ["Ga", 0.1667, 0.1667, 0.4303], ["Ga", 0.3333, 0.5, 0.4303], ["Ga", 0.5, 0.8333, 0.4303], ["Ga", 0.5, 0.3333, 0.4303], ["Ga", 0.6667, 0.6667, 0.4303], ["Ga", 0.8333, 1.0, 0.4303], ["Ga", 0.6667, 0.1667, 0.4303], ["Ga", 0.8333, 0.5, 0.4303], ["Ga", 0.0, 0.8333, 0.4303], ["Ga", 1.0, 0.3333, 0.4303], ["N", 0.0, 0.5, 0.4167], ["N", 0.1667, 0.8333, 0.4167], ["N", 0.0, 0.0, 0.4167], ["N", 0.1667, 0.3333, 0.4167], ["N", 0.3333, 0.6667, 0.4167], ["N", 0.3333, 0.1667, 0.4167], ["N", 0.5, 0.5, 0.4167], ["N", 0.6667, 0.8333, 0.4167], ["N", 0.5, 0.0, 0.4167], ["N", 0.6667, 0.3333, 0.4167], ["N", 0.8333, 0.6667, 0.4167], ["N", 0.8333, 0.1667, 0.4167], ["Ga", 0.0, 0.5, 0.3752], ["Ga", 0.1667, 0.8333, 0.3752], ["Ga", 0.0, 0.0, 0.3752], ["Ga", 0.1667, 0.3333, 0.3752], ["Ga", 0.3333, 0.6667, 0.3752], ["Ga", 0.3333, 0.1667, 0.3752], ["Ga", 0.5, 0.5, 0.3752], ["Ga", 0.6667, 0.8333, 0.3752], ["Ga", 0.5, 0.0, 0.3752], ["Ga", 0.6667, 0.3333, 0.3752], ["Ga", 0.8333, 0.6667, 0.3752], ["Ga", 0.8333, 0.1667, 0.3752], ["N", 0.1667, 0.6667, 0.3616], ["N", 0.3333, 1.0, 0.3616], ["N", 0.1667, 0.1667, 0.3616], ["N", 0.3333, 0.5, 0.3616], ["N", 0.5, 0.8333, 0.3616], ["N", 0.5, 0.3333, 0.3616], ["N", 0.6667, 0.6667, 0.3616], ["N", 0.8333, 1.0, 0.3616], ["N", 0.6667, 0.1667, 0.3616], ["N", 0.8333, 0.5, 0.3616], ["N", 0.0, 0.8333, 0.3616], ["N", 1.0, 0.3333, 0.3616], ["H", 0.3333, 1.0, 0.3399], ["H", 0.1667, 0.1667, 0.3399], ["H", 0.3333, 0.5, 0.3399], ["H", 0.5, 0.8333, 0.3399], ["H", 0.6667, 0.6667, 0.3399], ["H", 0.6667, 0.1667, 0.3399], ["H", 0.8333, 0.5, 0.3399], ["H", 0.0, 0.8333, 0.3399], ["H", 1.0, 0.3333, 0.3399], ["Ga", 0.9998, 0.5007, 0.9991], ["Ga", 0.1742, 0.8391, 0.9999], ["Ga", 0.9988, 0.9981, 0.9998], ["Ga", 0.1639, 0.3318, 0.0002], ["Ga", 0.3404, 0.6734, 0.9961], ["Ga", 0.3307, 0.1662, 0.9997], ["Ga", 0.5034, 0.5051, 0.0002], ["Ga", 0.6676, 0.8343, 0.0032], ["Ga", 0.502, 0.9986, 0.0039], ["Ga", 0.6645, 0.332, 0.0009], ["Ga", 0.8283, 0.6638, 0.9966], ["Ga", 0.8319, 0.1681, 0.0006], ["N", 0.1709, 0.6687, 0.0114], ["N", 0.3357, 0.0027, 0.0146], ["N", 0.1637, 0.1654, 0.014], ["N", 0.3343, 0.5032, 0.0116], ["N", 0.4984, 0.8294, 0.0154], ["N", 0.498, 0.336, 0.0133], ["N", 0.6686, 0.6669, 0.014], ["N", 0.835, 0.002, 0.0143], ["N", 0.667, 0.1683, 0.015], ["N", 0.8334, 0.5015, 0.0128], ["N", 0.9998, 0.8292, 0.0119], ["N", 0.9994, 0.3353, 0.0138], ["Ga", 0.1679, 0.6669, 0.054], ["Ga", 0.3331, 0.0004, 0.0557], ["Ga", 0.1663, 0.1665, 0.0551], ["Ga", 0.3336, 0.5012, 0.0542], ["Ga", 0.4988, 0.8316, 0.056], ["Ga", 0.4995, 0.3335, 0.055], ["Ga", 0.6675, 0.6661, 0.0554], ["Ga", 0.8343, 0.001, 0.0555], ["Ga", 0.6674, 0.1674, 0.0559], ["Ga", 0.8339, 0.5009, 0.0545], ["Ga", 0.9995, 0.8322, 0.0542], ["Ga", 0.0, 0.3338, 0.0551], ["N", 0.0, 0.5, 0.0687], ["N", 0.1667, 0.8333, 0.0687], ["N", 0.0, 0.0, 0.0687], ["N", 0.1667, 0.3333, 0.0687], ["N", 0.3333, 0.6667, 0.0687], ["N", 0.3333, 0.1667, 0.0687], ["N", 0.5, 0.5, 0.0687], ["N", 0.6667, 0.8333, 0.0687], ["N", 0.5, 0.0, 0.0687], ["N", 0.6667, 0.3333, 0.0687], ["N", 0.8333, 0.6667, 0.0687], ["N", 0.8333, 0.1667, 0.0687], ["Ga", 0.0, 0.5, 0.1103], ["Ga", 0.1667, 0.8333, 0.1103], ["Ga", 0.0, 0.0, 0.1103], ["Ga", 0.1667, 0.3333, 0.1103], ["Ga", 0.3333, 0.6667, 0.1103], ["Ga", 0.3333, 0.1667, 0.1103], ["Ga", 0.5, 0.5, 0.1103], ["Ga", 0.6667, 0.8333, 0.1103], ["Ga", 0.5, 0.0, 0.1103], ["Ga", 0.6667, 0.3333, 0.1103], ["Ga", 0.8333, 0.6667, 0.1103], ["Ga", 0.8333, 0.1667, 0.1103], ["N", 0.1667, 0.6667, 0.1239], ["N", 0.3333, 1.0, 0.1239], ["N", 0.1667, 0.1667, 0.1239], ["N", 0.3333, 0.5, 0.1239], ["N", 0.5, 0.8333, 0.1239], ["N", 0.5, 0.3333, 0.1239], ["N", 0.6667, 0.6667, 0.1239], ["N", 0.8333, 1.0, 0.1239], ["N", 0.6667, 0.1667, 0.1239], ["N", 0.8333, 0.5, 0.1239], ["N", 0.0, 0.8333, 0.1239], ["N", 1.0, 0.3333, 0.1239], ["Ga", 0.1667, 0.6667, 0.1654], ["Ga", 0.3333, 1.0, 0.1654], ["Ga", 0.1667, 0.1667, 0.1654], ["Ga", 0.3333, 0.5, 0.1654], ["Ga", 0.5, 0.8333, 0.1654], ["Ga", 0.5, 0.3333, 0.1654], ["Ga", 0.6667, 0.6667, 0.1654], ["Ga", 0.8333, 1.0, 0.1654], ["Ga", 0.6667, 0.1667, 0.1654], ["Ga", 0.8333, 0.5, 0.1654], ["Ga", 0.0, 0.8333, 0.1654], ["Ga", 1.0, 0.3333, 0.1654], ["N", 0.0, 0.5, 0.179], ["N", 0.1667, 0.8333, 0.179], ["N", 0.0, 0.0, 0.179], ["N", 0.1667, 0.3333, 0.179], ["N", 0.3333, 0.6667, 0.179], ["N", 0.3333, 0.1667, 0.179], ["N", 0.5, 0.5, 0.179], ["N", 0.6667, 0.8333, 0.179], ["N", 0.5, 0.0, 0.179], ["N", 0.6667, 0.3333, 0.179], ["N", 0.8333, 0.6667, 0.179], ["N", 0.8333, 0.1667, 0.179], ["Ga", 0.0, 0.5, 0.2206], ["Ga", 0.1667, 0.8333, 0.2206], ["Ga", 0.0, 0.0, 0.2206], ["Ga", 0.1667, 0.3333, 0.2206], ["Ga", 0.3333, 0.6667, 0.2206], ["Ga", 0.3333, 0.1667, 0.2206], ["Ga", 0.5, 0.5, 0.2206], ["Ga", 0.6667, 0.8333, 0.2206], ["Ga", 0.5, 0.0, 0.2206], ["Ga", 0.6667, 0.3333, 0.2206], ["Ga", 0.8333, 0.6667, 0.2206], ["Ga", 0.8333, 0.1667, 0.2206], ["N", 0.1667, 0.6667, 0.2342], ["N", 0.3333, 1.0, 0.2342], ["N", 0.1667, 0.1667, 0.2342], ["N", 0.3333, 0.5, 0.2342], ["N", 0.5, 0.8333, 0.2342], ["N", 0.5, 0.3333, 0.2342], ["N", 0.6667, 0.6667, 0.2342], ["N", 0.8333, 1.0, 0.2342], ["N", 0.6667, 0.1667, 0.2342], ["N", 0.8333, 0.5, 0.2342], ["N", 0.0, 0.8333, 0.2342], ["N", 1.0, 0.3333, 0.2342], ["H", 0.3333, 1.0, 0.2558], ["H", 0.1667, 0.1667, 0.2558], ["H", 0.3333, 0.5, 0.2558], ["H", 0.5, 0.8333, 0.2558], ["H", 0.6667, 0.6667, 0.2558], ["H", 0.6667, 0.1667, 0.2558], ["H", 0.8333, 0.5, 0.2558], ["H", 0.0, 0.8333, 0.2558], ["H", 1.0, 0.3333, 0.2558], ["O", 0.1889, 0.3671, 0.8065], ["O", 0.234, 0.5511, 0.6807], ["O", 0.825, 0.7209, 0.7913], ["O", 0.0146, 0.6598, 0.6822], ["O", 0.8172, 0.8044, 0.6814], ["O", 0.826, 0.1696, 0.6327], ["Mg", 0.1624, 0.6559, 0.656], ["Mg", 0.4476, 0.0059, 0.6826], ["Mg", 0.4902, 0.3234, 0.944], ["O", 0.6602, 0.8386, 0.9638], ["O", 0.472, 0.996, 0.8534], ["Si", 0.5355, 0.5714, 0.8295], ["N", 0.926, 0.4609, 0.7254], ["Mg", 0.4408, 0.5187, 0.7598], ["N", 0.1407, 0.492, 0.9037], ["Mg", 0.119, 0.6936, 0.8124], ["O", 0.3349, 0.6863, 0.6335], ["Mg", 0.3178, 0.5676, 0.8816], ["O", 0.998, 0.4987, 0.9593], ["Mg", 0.034, 0.5854, 0.8846], ["O", 0.8854, 0.2738, 0.7892], ["N", 0.9263, 0.9873, 0.8091], ["Mg", 0.5201, 0.243, 0.7534], ["O", 0.773, 0.2654, 0.6752], ["O", 0.6276, 0.4706, 0.9146], ["Mg", 0.8428, 0.572, 0.7655], ["N", 0.5, 0.6383, 0.7996], ["O", 0.6525, 0.321, 0.9619], ["Mg", 0.478, 0.8154, 0.7921], ["O", 0.6713, 0.7154, 0.9114], ["Mg", 0.8442, 0.0809, 0.777], ["O", 0.1583, 0.3327, 0.961], ["O", 0.6419, 0.4718, 0.6784], ["O", 0.855, 0.5717, 0.8662], ["Si", 0.3593, 0.8297, 0.8551], ["N", 0.0517, 0.0029, 0.6424], ["Mg", 0.9649, 0.7869, 0.6628], ["O", 0.6114, 0.4796, 0.8234], ["Mg", 0.9847, 0.3216, 0.655], ["O", 0.6204, 0.938, 0.9201], ["Mg", 0.8155, 0.48, 0.6599], ["N", 0.3793, 0.3055, 0.7479], ["Mg", 0.4478, 0.3874, 0.8846], ["Si", 0.9737, 0.872, 0.7996], ["Mg", 0.795, 0.706, 0.8803], ["O", 0.3129, 0.225, 0.8165], ["Mg", 0.5134, 0.839, 0.6516], ["O", 0.1756, 0.8466, 0.6337], ["O", 0.9022, 0.5135, 0.8038], ["Mg", 0.3196, 0.4904, 0.9421], ["Mg", 0.2162, 0.3015, 0.7252], ["Mg", 0.6698, 0.645, 0.6546], ["O", 0.4843, 0.8521, 0.6931], ["Si", 0.0038, 0.8999, 0.7399], ["N", 0.8081, 0.6521, 0.9559], ["O", 0.1545, 0.3312, 0.6353], ["O", 0.1724, 0.6019, 0.7831], ["Mg", 0.1639, 0.6585, 0.9374], ["O", 0.1686, 0.7062, 0.7294], ["Mg", 0.1297, 0.302, 0.8933], ["Mg", 0.5252, 0.1215, 0.8876], ["Mg", 0.1441, 0.1583, 0.9406], ["O", 0.9458, 0.8887, 0.8762], ["N", 0.3696, 0.6982, 0.9538], ["Mg", 0.6458, 0.1538, 0.943], ["O", 0.5465, 0.6115, 0.7231], ["O", 0.6591, 0.7057, 0.8485], ["Mg", 0.8229, 0.6075, 0.8266], ["O", 0.5148, 0.5178, 0.9574], ["Mg", 0.9304, 0.1013, 0.7228], ["Mg", 0.711, 0.3969, 0.8823], ["Mg", 0.2024, 0.1803, 0.7777], ["N", 0.2519, 0.5085, 0.7402], ["Mg", 0.7492, 0.74, 0.7187], ["Mg", 0.6336, 0.8424, 0.884], ["Mg", 0.0764, 0.3769, 0.7733], ["Si", 0.2475, 0.3113, 0.8327], ["N", 0.5387, 0.0337, 0.6409], ["N", 0.7395, 0.2672, 0.9063], ["Mg", 0.4857, 0.3309, 0.654], ["O", 0.6784, 0.2511, 0.8213], ["O", 0.5169, 0.2755, 0.8696], ["Mg", 0.2984, 0.5671, 0.812], ["Si", 0.2105, 0.0021, 0.6462], ["Mg", 0.0914, 0.4444, 0.7096], ["Mg", 0.8147, 0.1479, 0.8946], ["Mg", 0.1017, 0.8674, 0.8857], ["Mg", 0.3153, 0.122, 0.7119], ["O", 0.0404, 0.8053, 0.8209], ["Mg", 0.5111, 0.2767, 0.8288], ["O", 0.1106, 0.0264, 0.7194], ["O", 0.6698, 0.3152, 0.6326], ["N", 0.5108, 0.1285, 0.7192], ["O", 0.9952, 0.4907, 0.6369], ["O", 0.3262, 0.7582, 0.8227], ["Mg", 0.6642, 0.0692, 0.833], ["O", 0.435, 0.7592, 0.8729], ["Si", 0.0017, 0.632, 0.7172], ["O", 0.9849, 0.9856, 0.9604], ["O", 0.7631, 0.0239, 0.8627], ["O", 0.8335, 0.6446, 0.6353], ["N", 0.3182, 0.1597, 0.9603], ["Mg", 0.9476, 0.0291, 0.8515], ["Si", 0.7925, 0.3441, 0.7967], ["O", 0.0606, 0.2089, 0.7548], ["Mg", 0.8209, 0.474, 0.9416], ["O", 0.0409, 0.2489, 0.6924], ["Si", 0.6621, 0.6086, 0.9367], ["Mg", 0.1563, 0.2054, 0.665], ["O", 0.5233, 0.9813, 0.9656], ["Si", 0.6915, 0.1847, 0.646], ["O", 0.2669, 0.9989, 0.6775], ["N", 0.9304, 0.722, 0.7333], ["Si", 0.5293, 0.852, 0.9492], ["O", 0.3331, 0.1533, 0.6327], ["O", 0.0306, 0.7013, 0.9148], ["Si", 0.2473, 0.653, 0.7515], ["O", 0.7596, 0.0967, 0.7358], ["Mg", 0.0006, 0.8239, 0.9418], ["O", 0.2005, 0.8642, 0.9592], ["Mg", 0.7193, 0.8227, 0.8086], ["Mg", 0.4001, 0.658, 0.7079], ["O", 0.6588, 0.9632, 0.7992], ["O", 0.4067, 0.7913, 0.7539], ["Mg", 0.8299, 0.0044, 0.9445], ["O", 0.1269, 0.2225, 0.856], ["O", 0.9749, 0.1623, 0.9159], ["N", 0.3787, 0.4686, 0.8495], ["O", 0.1657, 0.9975, 0.9182], ["O", 0.085, 0.9406, 0.7716], ["Si", 0.2897, 0.0196, 0.9408], ["Mg", 0.5055, 0.425, 0.709], ["Mg", 0.7499, 0.2596, 0.7183], ["N", 0.6642, 0.8138, 0.6363], ["O", 0.8626, 0.915, 0.7415], ["O", 0.3124, 0.3556, 0.9125], ["O", 0.7022, 0.3622, 0.7706], ["Mg", 0.5556, 0.9677, 0.7301], ["O", 0.4286, 0.0571, 0.9227], ["O", 0.2008, 0.7773, 0.8662], ["Mg", 0.9932, 0.3297, 0.9411], ["Mg", 0.3173, 0.5086, 0.648], ["Mg", 0.8405, 0.9454, 0.6544], ["O", 0.3324, 0.2933, 0.6869], ["O", 0.8251, 0.1685, 0.9615], ["O", 0.4802, 0.4896, 0.6351]]}, "structure_after_r2scan": {"lattice_angstrom": [[9.567, 5.524, 0.0], [-9.567, 5.524, 0.0], [0.0, 0.0, 47.098]], "sites_fractional": [["Ga", 0.998, 0.496, 0.5972], ["Ga", 0.1674, 0.8305, 0.5936], ["Ga", 0.0093, 0.9991, 0.5991], ["Ga", 0.1644, 0.3304, 0.5956], ["Ga", 0.3363, 0.673, 0.5946], ["Ga", 0.3361, 0.1665, 0.593], ["Ga", 0.4994, 0.5019, 0.5958], ["Ga", 0.6671, 0.829, 0.5979], ["Ga", 0.5048, 0.004, 0.5993], ["Ga", 0.6692, 0.3328, 0.593], ["Ga", 0.8332, 0.6629, 0.5967], ["Ga", 0.8343, 0.1625, 0.5927], ["N", 0.1637, 0.6628, 0.5821], ["N", 0.3374, 0.9988, 0.5821], ["N", 0.1678, 0.1659, 0.5822], ["N", 0.3315, 0.5003, 0.5825], ["N", 0.5038, 0.8393, 0.5824], ["N", 0.5017, 0.3348, 0.582], ["N", 0.6676, 0.6629, 0.5819], ["N", 0.841, 0.9973, 0.5833], ["N", 0.667, 0.1644, 0.5812], ["N", 0.8359, 0.4992, 0.5818], ["N", 1.0, 0.8319, 0.5827], ["N", 0.0004, 0.3327, 0.5818], ["Ga", 0.1659, 0.6655, 0.5406], ["Ga", 0.3351, 0.9995, 0.5406], ["Ga", 0.1654, 0.166, 0.5407], ["Ga", 0.3331, 0.5001, 0.5409], ["Ga", 0.5014, 0.8354, 0.5413], ["Ga", 0.5004, 0.3345, 0.5403], ["Ga", 0.667, 0.6665, 0.541], ["Ga", 0.8346, 0.9983, 0.5414], ["Ga", 0.6656, 0.1652, 0.5402], ["Ga", 0.8345, 0.5009, 0.5406], ["Ga", 0.9991, 0.8334, 0.5411], ["Ga", 0.0004, 0.3341, 0.5405], ["N", 0.0, 0.5, 0.527], ["N", 0.1667, 0.8333, 0.527], ["N", 0.0, 0.0, 0.527], ["N", 0.1667, 0.3333, 0.527], ["N", 0.3333, 0.6667, 0.527], ["N", 0.3333, 0.1667, 0.527], ["N", 0.5, 0.5, 0.527], ["N", 0.6667, 0.8333, 0.527], ["N", 0.5, 0.0, 0.527], ["N", 0.6667, 0.3333, 0.527], ["N", 0.8333, 0.6667, 0.527], ["N", 0.8333, 0.1667, 0.527], ["Ga", 0.0, 0.5, 0.4854], ["Ga", 0.1667, 0.8333, 0.4854], ["Ga", 0.0, 0.0, 0.4854], ["Ga", 0.1667, 0.3333, 0.4854], ["Ga", 0.3333, 0.6667, 0.4854], ["Ga", 0.3333, 0.1667, 0.4854], ["Ga", 0.5, 0.5, 0.4854], ["Ga", 0.6667, 0.8333, 0.4854], ["Ga", 0.5, 0.0, 0.4854], ["Ga", 0.6667, 0.3333, 0.4854], ["Ga", 0.8333, 0.6667, 0.4854], ["Ga", 0.8333, 0.1667, 0.4854], ["N", 0.1667, 0.6667, 0.4718], ["N", 0.3333, 1.0, 0.4718], ["N", 0.1667, 0.1667, 0.4718], ["N", 0.3333, 0.5, 0.4718], ["N", 0.5, 0.8333, 0.4718], ["N", 0.5, 0.3333, 0.4718], ["N", 0.6667, 0.6667, 0.4718], ["N", 0.8333, 1.0, 0.4718], ["N", 0.6667, 0.1667, 0.4718], ["N", 0.8333, 0.5, 0.4718], ["N", 0.0, 0.8333, 0.4718], ["N", 1.0, 0.3333, 0.4718], ["Ga", 0.1667, 0.6667, 0.4303], ["Ga", 0.3333, 1.0, 0.4303], ["Ga", 0.1667, 0.1667, 0.4303], ["Ga", 0.3333, 0.5, 0.4303], ["Ga", 0.5, 0.8333, 0.4303], ["Ga", 0.5, 0.3333, 0.4303], ["Ga", 0.6667, 0.6667, 0.4303], ["Ga", 0.8333, 1.0, 0.4303], ["Ga", 0.6667, 0.1667, 0.4303], ["Ga", 0.8333, 0.5, 0.4303], ["Ga", 0.0, 0.8333, 0.4303], ["Ga", 1.0, 0.3333, 0.4303], ["N", 0.0, 0.5, 0.4167], ["N", 0.1667, 0.8333, 0.4167], ["N", 0.0, 0.0, 0.4167], ["N", 0.1667, 0.3333, 0.4167], ["N", 0.3333, 0.6667, 0.4167], ["N", 0.3333, 0.1667, 0.4167], ["N", 0.5, 0.5, 0.4167], ["N", 0.6667, 0.8333, 0.4167], ["N", 0.5, 0.0, 0.4167], ["N", 0.6667, 0.3333, 0.4167], ["N", 0.8333, 0.6667, 0.4167], ["N", 0.8333, 0.1667, 0.4167], ["Ga", 0.0, 0.5, 0.3752], ["Ga", 0.1667, 0.8333, 0.3752], ["Ga", 0.0, 0.0, 0.3752], ["Ga", 0.1667, 0.3333, 0.3752], ["Ga", 0.3333, 0.6667, 0.3752], ["Ga", 0.3333, 0.1667, 0.3752], ["Ga", 0.5, 0.5, 0.3752], ["Ga", 0.6667, 0.8333, 0.3752], ["Ga", 0.5, 0.0, 0.3752], ["Ga", 0.6667, 0.3333, 0.3752], ["Ga", 0.8333, 0.6667, 0.3752], ["Ga", 0.8333, 0.1667, 0.3752], ["N", 0.1667, 0.6667, 0.3616], ["N", 0.3333, 1.0, 0.3616], ["N", 0.1667, 0.1667, 0.3616], ["N", 0.3333, 0.5, 0.3616], ["N", 0.5, 0.8333, 0.3616], ["N", 0.5, 0.3333, 0.3616], ["N", 0.6667, 0.6667, 0.3616], ["N", 0.8333, 1.0, 0.3616], ["N", 0.6667, 0.1667, 0.3616], ["N", 0.8333, 0.5, 0.3616], ["N", 0.0, 0.8333, 0.3616], ["N", 1.0, 0.3333, 0.3616], ["H", 0.3333, 1.0, 0.3399], ["H", 0.1667, 0.1667, 0.3399], ["H", 0.3333, 0.5, 0.3399], ["H", 0.5, 0.8333, 0.3399], ["H", 0.6667, 0.6667, 0.3399], ["H", 0.6667, 0.1667, 0.3399], ["H", 0.8333, 0.5, 0.3399], ["H", 0.0, 0.8333, 0.3399], ["H", 1.0, 0.3333, 0.3399], ["Ga", 0.9983, 0.5012, 0.999], ["Ga", 0.1728, 0.8405, 0.9996], ["Ga", 0.9953, 0.9972, 0.0001], ["Ga", 0.1618, 0.3318, 0.9998], ["Ga", 0.3377, 0.6741, 0.9962], ["Ga", 0.3287, 0.1679, 0.9996], ["Ga", 0.5029, 0.5052, 0.0002], ["Ga", 0.6651, 0.8343, 0.0032], ["Ga", 0.5006, 0.9991, 0.0038], ["Ga", 0.6644, 0.3323, 0.0012], ["Ga", 0.8264, 0.6635, 0.9967], ["Ga", 0.8309, 0.1684, 0.0004], ["N", 0.169, 0.6698, 0.0115], ["N", 0.3347, 0.0043, 0.0143], ["N", 0.1612, 0.1656, 0.0139], ["N", 0.3331, 0.5031, 0.0115], ["N", 0.4965, 0.8298, 0.0155], ["N", 0.4974, 0.3364, 0.0134], ["N", 0.6671, 0.6675, 0.014], ["N", 0.8326, 0.0019, 0.0143], ["N", 0.6661, 0.168, 0.015], ["N", 0.8324, 0.5019, 0.013], ["N", 0.9985, 0.8296, 0.012], ["N", 0.9985, 0.3359, 0.0137], ["Ga", 0.1676, 0.6671, 0.054], ["Ga", 0.333, 0.0007, 0.0555], ["Ga", 0.1658, 0.1666, 0.055], ["Ga", 0.3333, 0.5011, 0.0541], ["Ga", 0.4986, 0.8317, 0.056], ["Ga", 0.4994, 0.3336, 0.0549], ["Ga", 0.6673, 0.6662, 0.0553], ["Ga", 0.834, 0.001, 0.0554], ["Ga", 0.6673, 0.1673, 0.0558], ["Ga", 0.8338, 0.501, 0.0545], ["Ga", 0.9993, 0.8321, 0.0542], ["Ga", 0.9998, 0.3339, 0.0549], ["N", 0.0, 0.5, 0.0687], ["N", 0.1667, 0.8333, 0.0687], ["N", 0.0, 0.0, 0.0687], ["N", 0.1667, 0.3333, 0.0687], ["N", 0.3333, 0.6667, 0.0687], ["N", 0.3333, 0.1667, 0.0687], ["N", 0.5, 0.5, 0.0687], ["N", 0.6667, 0.8333, 0.0687], ["N", 0.5, 0.0, 0.0687], ["N", 0.6667, 0.3333, 0.0687], ["N", 0.8333, 0.6667, 0.0687], ["N", 0.8333, 0.1667, 0.0687], ["Ga", 0.0, 0.5, 0.1103], ["Ga", 0.1667, 0.8333, 0.1103], ["Ga", 0.0, 0.0, 0.1103], ["Ga", 0.1667, 0.3333, 0.1103], ["Ga", 0.3333, 0.6667, 0.1103], ["Ga", 0.3333, 0.1667, 0.1103], ["Ga", 0.5, 0.5, 0.1103], ["Ga", 0.6667, 0.8333, 0.1103], ["Ga", 0.5, 0.0, 0.1103], ["Ga", 0.6667, 0.3333, 0.1103], ["Ga", 0.8333, 0.6667, 0.1103], ["Ga", 0.8333, 0.1667, 0.1103], ["N", 0.1667, 0.6667, 0.1239], ["N", 0.3333, 1.0, 0.1239], ["N", 0.1667, 0.1667, 0.1239], ["N", 0.3333, 0.5, 0.1239], ["N", 0.5, 0.8333, 0.1239], ["N", 0.5, 0.3333, 0.1239], ["N", 0.6667, 0.6667, 0.1239], ["N", 0.8333, 1.0, 0.1239], ["N", 0.6667, 0.1667, 0.1239], ["N", 0.8333, 0.5, 0.1239], ["N", 0.0, 0.8333, 0.1239], ["N", 1.0, 0.3333, 0.1239], ["Ga", 0.1667, 0.6667, 0.1654], ["Ga", 0.3333, 1.0, 0.1654], ["Ga", 0.1667, 0.1667, 0.1654], ["Ga", 0.3333, 0.5, 0.1654], ["Ga", 0.5, 0.8333, 0.1654], ["Ga", 0.5, 0.3333, 0.1654], ["Ga", 0.6667, 0.6667, 0.1654], ["Ga", 0.8333, 1.0, 0.1654], ["Ga", 0.6667, 0.1667, 0.1654], ["Ga", 0.8333, 0.5, 0.1654], ["Ga", 0.0, 0.8333, 0.1654], ["Ga", 1.0, 0.3333, 0.1654], ["N", 0.0, 0.5, 0.179], ["N", 0.1667, 0.8333, 0.179], ["N", 0.0, 0.0, 0.179], ["N", 0.1667, 0.3333, 0.179], ["N", 0.3333, 0.6667, 0.179], ["N", 0.3333, 0.1667, 0.179], ["N", 0.5, 0.5, 0.179], ["N", 0.6667, 0.8333, 0.179], ["N", 0.5, 0.0, 0.179], ["N", 0.6667, 0.3333, 0.179], ["N", 0.8333, 0.6667, 0.179], ["N", 0.8333, 0.1667, 0.179], ["Ga", 0.0, 0.5, 0.2206], ["Ga", 0.1667, 0.8333, 0.2206], ["Ga", 0.0, 0.0, 0.2206], ["Ga", 0.1667, 0.3333, 0.2206], ["Ga", 0.3333, 0.6667, 0.2206], ["Ga", 0.3333, 0.1667, 0.2206], ["Ga", 0.5, 0.5, 0.2206], ["Ga", 0.6667, 0.8333, 0.2206], ["Ga", 0.5, 0.0, 0.2206], ["Ga", 0.6667, 0.3333, 0.2206], ["Ga", 0.8333, 0.6667, 0.2206], ["Ga", 0.8333, 0.1667, 0.2206], ["N", 0.1667, 0.6667, 0.2342], ["N", 0.3333, 1.0, 0.2342], ["N", 0.1667, 0.1667, 0.2342], ["N", 0.3333, 0.5, 0.2342], ["N", 0.5, 0.8333, 0.2342], ["N", 0.5, 0.3333, 0.2342], ["N", 0.6667, 0.6667, 0.2342], ["N", 0.8333, 1.0, 0.2342], ["N", 0.6667, 0.1667, 0.2342], ["N", 0.8333, 0.5, 0.2342], ["N", 0.0, 0.8333, 0.2342], ["N", 1.0, 0.3333, 0.2342], ["H", 0.3333, 1.0, 0.2558], ["H", 0.1667, 0.1667, 0.2558], ["H", 0.3333, 0.5, 0.2558], ["H", 0.5, 0.8333, 0.2558], ["H", 0.6667, 0.6667, 0.2558], ["H", 0.6667, 0.1667, 0.2558], ["H", 0.8333, 0.5, 0.2558], ["H", 0.0, 0.8333, 0.2558], ["H", 1.0, 0.3333, 0.2558], ["O", 0.1824, 0.3583, 0.8061], ["O", 0.2274, 0.5457, 0.6806], ["O", 0.8196, 0.7133, 0.7906], ["O", 0.011, 0.6553, 0.6821], ["O", 0.8147, 0.8024, 0.6818], ["O", 0.8248, 0.1699, 0.6325], ["Mg", 0.1604, 0.6534, 0.6561], ["Mg", 0.4437, 0.0036, 0.6826], ["Mg", 0.4955, 0.3181, 0.944], ["O", 0.6546, 0.8378, 0.9641], ["O", 0.4696, 0.9899, 0.8541], ["Si", 0.5285, 0.5647, 0.8286], ["N", 0.9184, 0.457, 0.7254], ["Mg", 0.4339, 0.5136, 0.76], ["N", 0.1193, 0.4876, 0.9026], ["Mg", 0.11, 0.6848, 0.8113], ["O", 0.3334, 0.684, 0.6336], ["Mg", 0.3122, 0.5581, 0.8846], ["O", 0.9947, 0.4984, 0.9594], ["Mg", 0.0269, 0.5891, 0.8834], ["O", 0.8784, 0.2659, 0.7896], ["N", 0.918, 0.9789, 0.809], ["Mg", 0.5142, 0.2376, 0.7535], ["O", 0.7712, 0.2632, 0.6753], ["O", 0.6265, 0.4678, 0.9152], ["Mg", 0.8374, 0.5627, 0.7645], ["N", 0.4936, 0.633, 0.7991], ["O", 0.655, 0.3199, 0.9624], ["Mg", 0.4686, 0.8069, 0.7923], ["O", 0.6662, 0.7118, 0.9116], ["Mg", 0.8387, 0.0735, 0.7769], ["O", 0.1558, 0.3331, 0.9605], ["O", 0.6392, 0.4694, 0.6787], ["O", 0.8468, 0.568, 0.8658], ["Si", 0.3535, 0.824, 0.8561], ["N", 0.0499, 0.0001, 0.6422], ["Mg", 0.9626, 0.7847, 0.6635], ["O", 0.6037, 0.4721, 0.8229], ["Mg", 0.9829, 0.32, 0.6552], ["O", 0.6145, 0.9353, 0.9201], ["Mg", 0.8138, 0.4783, 0.6604], ["N", 0.3743, 0.3009, 0.748], ["Mg", 0.4532, 0.398, 0.8835], ["Si", 0.9672, 0.8651, 0.7995], ["Mg", 0.7893, 0.7031, 0.8797], ["O", 0.3051, 0.2152, 0.817], ["Mg", 0.5121, 0.8373, 0.6516], ["O", 0.176, 0.8453, 0.6336], ["O", 0.896, 0.5056, 0.8039], ["Mg", 0.3245, 0.4931, 0.944], ["Mg", 0.2115, 0.2978, 0.7257], ["Mg", 0.6678, 0.6431, 0.6549], ["O", 0.4786, 0.8478, 0.693], ["Si", 0.9985, 0.8953, 0.74], ["N", 0.805, 0.6508, 0.9562], ["O", 0.1519, 0.3282, 0.6353], ["O", 0.1684, 0.5946, 0.7832], ["Mg", 0.1551, 0.6498, 0.9353], ["O", 0.1629, 0.7001, 0.7297], ["Mg", 0.1223, 0.3045, 0.8924], ["Mg", 0.5214, 0.119, 0.8878], ["Mg", 0.1286, 0.1514, 0.9414], ["O", 0.9384, 0.8866, 0.8768], ["N", 0.3644, 0.697, 0.954], ["Mg", 0.6459, 0.1524, 0.943], ["O", 0.5411, 0.6071, 0.723], ["O", 0.651, 0.6976, 0.8483], ["Mg", 0.8146, 0.6004, 0.8259], ["O", 0.5136, 0.5145, 0.958], ["Mg", 0.9254, 0.096, 0.7228], ["Mg", 0.708, 0.392, 0.8819], ["Mg", 0.1959, 0.174, 0.778], ["N", 0.2461, 0.5024, 0.7398], ["Mg", 0.7441, 0.736, 0.719], ["Mg", 0.6274, 0.8393, 0.8836], ["Mg", 0.0703, 0.3703, 0.7737], ["Si", 0.2416, 0.3046, 0.8326], ["N", 0.5375, 0.0325, 0.6411], ["N", 0.7356, 0.2643, 0.9066], ["Mg", 0.4828, 0.3288, 0.6544], ["O", 0.6713, 0.2447, 0.8216], ["O", 0.511, 0.2735, 0.8702], ["Mg", 0.2923, 0.5585, 0.8137], ["Si", 0.2082, 0.9995, 0.6463], ["Mg", 0.0845, 0.439, 0.7098], ["Mg", 0.8143, 0.15, 0.8936], ["Mg", 0.0979, 0.8707, 0.8856], ["Mg", 0.3101, 0.1176, 0.7123], ["O", 0.0336, 0.7979, 0.8209], ["Mg", 0.5033, 0.2697, 0.8291], ["O", 0.105, 0.0225, 0.7195], ["O", 0.6691, 0.3145, 0.6328], ["N", 0.5063, 0.125, 0.7192], ["O", 0.9942, 0.4889, 0.6367], ["O", 0.317, 0.7511, 0.8238], ["Mg", 0.6587, 0.0627, 0.8326], ["O", 0.4257, 0.7503, 0.874], ["Si", 0.9974, 0.6281, 0.7172], ["O", 0.9762, 0.9822, 0.9608], ["O", 0.7582, 0.0209, 0.8627], ["O", 0.8317, 0.6433, 0.6356], ["N", 0.3128, 0.1662, 0.9601], ["Mg", 0.9411, 0.0242, 0.851], ["Si", 0.7857, 0.3366, 0.7968], ["O", 0.0547, 0.2034, 0.7548], ["Mg", 0.8194, 0.474, 0.9406], ["O", 0.0355, 0.2438, 0.6922], ["Si", 0.6593, 0.606, 0.9368], ["Mg", 0.1528, 0.2021, 0.6652], ["O", 0.5193, 0.9808, 0.9655], ["Si", 0.6903, 0.1837, 0.646], ["O", 0.2616, 0.9949, 0.6777], ["N", 0.9264, 0.7186, 0.7329], ["Si", 0.524, 0.8507, 0.9492], ["O", 0.3316, 0.1508, 0.6329], ["O", 0.0233, 0.702, 0.9146], ["Si", 0.2415, 0.6457, 0.7516], ["O", 0.7542, 0.0914, 0.7355], ["Mg", 0.9952, 0.823, 0.9415], ["O", 0.197, 0.8707, 0.9594], ["Mg", 0.7117, 0.8146, 0.8075], ["Mg", 0.3943, 0.6538, 0.708], ["O", 0.6501, 0.9556, 0.7991], ["O", 0.4005, 0.7846, 0.7538], ["Mg", 0.8223, 0.0013, 0.9439], ["O", 0.1207, 0.2181, 0.8561], ["O", 0.9729, 0.1618, 0.9159], ["N", 0.3718, 0.4635, 0.8482], ["O", 0.1606, 0.0011, 0.9184], ["O", 0.0795, 0.9348, 0.7717], ["Si", 0.2846, 0.0243, 0.9409], ["Mg", 0.5019, 0.421, 0.7094], ["Mg", 0.7446, 0.2548, 0.7184], ["N", 0.6637, 0.8122, 0.6364], ["O", 0.8574, 0.9102, 0.742], ["O", 0.3207, 0.4014, 0.9082], ["O", 0.6958, 0.3538, 0.7706], ["Mg", 0.5498, 0.9632, 0.7302], ["O", 0.4265, 0.0664, 0.9234], ["O", 0.1997, 0.7828, 0.868], ["Mg", 0.9892, 0.3315, 0.9399], ["Mg", 0.3141, 0.5056, 0.6482], ["Mg", 0.8391, 0.9435, 0.6548], ["O", 0.3294, 0.2898, 0.6869], ["O", 0.8241, 0.1675, 0.9615], ["O", 0.4778, 0.4875, 0.6352]]}, "definitions": "The barrier for holes is the channel's valence edge less the insulator's, and that for electrons is the insulator's conduction edge less the channel's. By our own rule, the glass's valence edge passes over one filled level for every 20 anions, which in oxides usually puts it 0.2 to 0.7 eV under the highest, and with nitrogen can put it further. Its conduction edge passes over up to as many empty levels that are spread over fewer than ten atoms.", "run_times": ["r²SCAN and HSE06 on the channel's crystal (4 atoms): 11 s on 16 vCPUs (Intel Xeon).", "melt, quench and vibrations of the glass with PET-MAD, 6 runs (134 atoms): 1,095 to 1,670 s each on 4 vCPUs (Intel Xeon).", "r²SCAN relaxation of the glass in the DFT code, 6 runs (134 atoms): 159 to 777 s each on 16 vCPUs (AMD EPYC, Intel Xeon).", "levels of the glass in the DFT code, once with HSE06 and twice with dielectric-dependent PBE0, 6 runs (134 atoms): 255 to 763 s each on 16 vCPUs (AMD EPYC, Intel Xeon).", "melt and quench of the insulator on the channel with PET-MAD, 10 runs (314 atoms): 781 to 4,268 s each on 16 vCPUs (AMD EPYC, Intel Xeon).", "r²SCAN relaxation of the stack in the DFT code, 10 runs (404 atoms): 307 to 988 s each on 16 vCPUs (AMD EPYC, Intel Xeon)."]}